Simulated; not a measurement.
{"formula": "LiBC4N4", "space_group": "P-43m", "property": "refractive index and optical absorption", "method": {"name": "r²SCAN by independent particles, moved to HSE06's gap, without excitons, local fields, phonons or spin–orbit coupling", "program": "dft", "known_error": "In our tests on 54 crystals with direct gaps over 1.2 eV, it missed the refractive index measured below the gap by 3% on average, while Abbe numbers were about a quarter too high, and absorption near the edge was often only half the measured."}, "notes": ["The onsets share the error of HSE06's gap. In our tests on 19 crystals other than halides to which it gave over 6 eV, HSE06 missed the measured gap, mostly an edge of absorption, by 0.65 eV on average, and was usually too narrow.", "Coordinates of k are in the reciprocal axes of the conventional cell.", "The remaining notes are on the crystal's structure and ground state.", "The gap in r²SCAN is typically 20 to 30% too narrow, by our tests."], "structure": {"cell": {"a": 5.491}, "sites": [["Li", "1a", 0, 0, 0], ["B", "1b", 0.5, 0.5, 0.5], ["C", "4e", 0.3334, 0.3334, 0.3334], ["N", "4e", 0.2125, 0.2125, 0.2125]], "relaxed_in": "r²SCAN", "starting_structure": "a measured one from the Crystallography Open Database"}, "values": {"refractive_index_at_long_wavelengths": 1.54, "electronic_permittivity": 2.36, "refractive_index_at_589_nm": 1.55, "abbe_number": 47, "onset_of_direct_absorption_at_1_per_μm_eV": 8.13, "onset_above_band_gap_eV": 0.1, "onset_of_direct_absorption_at_10_per_μm_eV": 8.16, "direct_absorption_at_589_nm_per_μm": 0, "efficiency_of_an_ideal_solar_cell_0.5_μm_thick_by_direct_absorption_percent": 0.0}, "ground_state": {"method": "r²SCAN", "program": "dft", "energy_above_hull_meV_per_atom": 442, "magnetic_order": "none"}, "notes_on_the_results": {"notes": ["Every transition is moved up by 1.15 eV, which makes the least direct gap 8.13 eV, as in HSE06. The band gap in HSE06 is 8.03 eV, and without phonons nothing is absorbed between the two.", "The transition across r²SCAN's least direct gap, at a point near k = (0.13, 0.1, 0.1), is weak: its Kane energy 2|p|²/m is 0.12 eV, as a mean over polarisations. That is summed over the 2 transitions within about 0.03 eV of the lowest. The first transition at that point whose mean Kane energy is 1 eV or more lies 0.17 eV higher. But absorption is strong just above that gap, so the transition across the least direct gap doesn't describe the edge.", "Up to 15 eV, the mean ε₂, smoothed by 0.1 eV, has peaks of 8.2 at 8.9 eV, 2.1 at 10.9 eV and 3.5 at 13.2 eV."]}, "run_times": {"this_property": ["HSE06 single point with band energies (10 atoms, 32 k-points, bands at 1 k-point): 5 s on 16 vCPUs (Intel Xeon 6975P-C).", "r²SCAN single point with independent-particle optics (10 atoms, 5×5×5 k-mesh, 61 bands, k·p interpolation between the k-points): 10 s on 4 vCPUs (Intel Xeon).", "r²SCAN single point with independent-particle optics (10 atoms, 5×5×5 k-mesh, 1 k-point for the optics, 26 empty bands): 5 s on 4 vCPUs (Intel Xeon).", "Together these used 2.3 vCPU-minutes."]}}